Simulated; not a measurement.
{"series": "Guests making the same hops into vacancies of amorphous Cu₅₀Zr₅₀, in which only the guest changes", "guest": "La", "host": "amorphous Cu₅₀Zr₅₀", "what": "One La atom on a site of Cu or Zr, hopping into a vacancy of that site's element beside it. A real glass needn't diffuse by vacancies, which can close up, above all when it's warm.", "method": "Plane-wave PAW DFT in our DFT code, in neutral cells at the host's own lattice, with a Gaussian smearing of 0.1 eV and no vibrational terms. r²SCAN relaxed the atoms to about 0.025 eV/Å, and ran climbing-image elastic bands to 0.06, at the one k-point (¼, ¼, ¼) and without the program's default test that a top has only one unstable direction. Its energies are single points with a search for lower electronic states, on a shifted 2×2×2 mesh, with a smooth cutoff centred on 510 eV, and are extrapolated to no smearing. PBEsol and RPBE have the same structures, scaled to the host's volume in that functional, with no relaxation or search of their own, so a very low barrier can come out negative. They start from r²SCAN's state, or for a foreign guest from V to Ni afresh, with a moment on it.", "search": "The learned potential PET-MAD-S 1.6 tried 96 random vacancies, each with up to three of its nearest like atoms. 54 stayed open at both ends of a hop with a barrier, and each took its easiest such hop. r²SCAN ran 12 of them for the host's own atom, and these are among those that it confirmed. So they aren't a fair sample of all its sites, and probably favour that atom over a guest. A guest starts from that atom's band. The potential also relaxed three bowed paths for it, and r²SCAN ran the lowest that went another way, if that was about as low. Other neighbours' hops, and the vacancy's way back round the guest, weren't tried.", "definitions": "The substitution energy is that of exchanging a host atom for the guest, with both elements as reservoirs. It and the binding count from any lower state to which the host relaxed once its atom was put back (host_settled_by_eV). A vacancy's formation energy is against its own element too. The binding is positive where the guest makes the vacancy cheaper to form. The barrier is the path's top over its start. The activation over the host's own atom is the guest's barrier, less that atom's on the same hop and less the binding. An element's reference is its crystal, relaxed in each functional: double hexagonal close-packed La; face-centred cubic Cu; hexagonal close-packed Zr. A rate is (kT/h) exp(−barrier/kT), with that prefactor assumed, for a guest that is already at the start. It ignores the hop back, and so is no rate of diffusion. Neighbours lie within 0.45 Å of the sum of the two covalent radii. Charges and volumes are Bader's, and are null where the program warned of unstable basins at or beside the guest, and for Be, whose charges proved erratic. Moments are Hirshfeld's, and in a host that is otherwise no magnet a small one on the cell alone may be an artefact. atoms_near lists those within 3.6 Å of the guest, by their x, y and z from it in Å. band is at the one k-point, and gives each image's distance of the guest from its start in Å, and its energy in eV. Of the other bands, an unfinished one was usually stopped as too high, so its top is no saddle, and one to no well ends under 0.05 eV below its top. band's_warnings are the program's own codes. estimated_change_at_a_relaxed_volume_eV comes from the pressures and the bulk modulus, and isn't included in any value.", "lab_check": "This missed its check. In 14 cases in glasses of metals alone, changes between guests in the main method's mean activation over the host's own atom were set against those in measured activation energies of diffusion (Hahn et al., 1987; Dörner and Mehrer, 1991; Sharma et al., 1994; Faupel et al., 2003). They were off by a mean of 0.28 eV, or 99% of their measured size, and 3 of the 6 over 0.3 eV had the right sign. No barrier, binding, substitution energy or vacancy's energy was checked by itself.", "known_errors": "Sites differ, and one guest's barriers in one host scatter by a median 60% of their mean. A missed path leaves a barrier too high. Twice as many bowed paths from another seed moved 48 barriers by a mean of 0.000 eV (0.0% of their mean size). Going from the one k-point to the mesh moved 1309 barriers of voids and vacancies by a mean of 0.05 eV (5% of their mean size), and a 3×3×3 mesh then moved 16 voids' barriers by a mean of 0.02 eV (1% of their mean size). VASP's r²SCAN, on the same structures, differed from 23 barriers by a mean of 0.005 eV (0.5% of their mean size). The test of a top's order left 13 voids' barriers unchanged, 12 of them in metallic glasses. Three more, in trial cells of nitrides, gave no comparison, as the repeat found a lower start. No larger cell was tried.", "the_host": {"cells": "3 periodic cells with no surface, chosen from four or five for a low energy and no strong Bragg peak, though so small a cell can be partly ordered or demixed. Learned potentials quenched them from the melt (NEP89, under 1 GPa, at about 1 and 6 K/ps). The learned PET-MAD-S 1.6 annealed each briefly and kept whichever of 530 or more local disturbances, swaps of unlike atoms among them, lowered it, and r²SCAN relaxed it to about zero stress. Such a glass can still settle further, and a deposited film can be more porous, less pure or crystalline.", "atoms_in_a_cell": {"Cu": 50, "Zr": 50}, "in_r²SCAN_without_spin": {"density_g_cm3": 7.39, "one_cell's_rough_bulk_modulus_GPa": 120, "states_at_the_Fermi_level_per_eV_and_atom": 0.82}}, "over_the_hops": {"on_Cu_sites": {"substitution_energy_eV": {"count": 3, "mean": {"r²SCAN": 1.74, "PBEsol": 1.59, "RPBE": 1.61}, "r²SCAN's_range": [0.58, 2.65], "r²SCAN's_standard_error": 0.61, "methods'_agreement_beyond_0.05_eV": {"on_each_member's_sign": {"agree": 3, "disagree": 0}, "on_each_pair's_order": {"agree": 3, "disagree": 0}}}, "binding_to_the_vacancy_eV": {"count": 1, "mean": {"r²SCAN": -0.17, "PBEsol": -0.19, "RPBE": -0.38}, "methods'_agreement_beyond_0.05_eV": {"on_each_member's_sign": {"agree": 1, "disagree": 0}}}, "barrier_eV": {"count": 1, "mean": {"r²SCAN": 0.21, "PBEsol": 0.12, "RPBE": 0.11}, "methods'_agreement_beyond_0.05_eV": {"on_each_member's_sign": {"agree": 1, "disagree": 0}}}, "activation_over_the_host's_own_atom_eV": null}, "on_Zr_sites": {"substitution_energy_eV": {"count": 1, "mean": {"r²SCAN": 0.89, "PBEsol": 0.76, "RPBE": 0.71}, "methods'_agreement_beyond_0.05_eV": {"on_each_member's_sign": {"agree": 1, "disagree": 0}}}, "binding_to_the_vacancy_eV": null, "barrier_eV": null, "activation_over_the_host's_own_atom_eV": null}}, "hops": [{"hop": 1, "cell": 1, "between_sites_of": "Cu", "no_barrier": "From both sites the guest relaxed to within 1 Å of one place, so it makes no hop between them.", "left_the_site": "With no vacancy beside it, the guest slid 1.7 Å off the site.", "doubts": ["At the start, the guest lies over 1 Å from its place in the hop of the host's own atom."], "substitution_energy_eV": {"r²SCAN": 0.58, "PBEsol": 0.47, "RPBE": 0.32}, "binding_to_the_vacancy_eV": {"r²SCAN": -0.17, "PBEsol": -0.19, "RPBE": -0.38}, "barrier_of_the_host's_own_atom_eV": {"r²SCAN": 0.57, "PBEsol": 0.59, "RPBE": 0.5}, "vacancy's_formation_energy_with_no_guest_eV": {"r²SCAN": 0.63, "PBEsol": 0.57, "RPBE": 0.49}, "in_r²SCAN": {"with_no_vacancy": {"distance_from_the_site_Å": 1.7, "neighbours": {"Cu": {"count": 11, "shortest_Å": 2.76, "mean_Å": 3.23}, "Zr": {"count": 7, "shortest_Å": 2.94, "mean_Å": 3.4}}, "charge_e": 0.93, "volume_Å³": 22.1, "moment_μB": 0.0}, "at_the_start": {"neighbours": {"Cu": {"count": 8, "shortest_Å": 2.78, "mean_Å": 3.18}, "Zr": {"count": 8, "shortest_Å": 2.95, "mean_Å": 3.39}}, "charge_e": 0.73, "volume_Å³": 22.7, "moment_μB": 0.0, "cell's_moment_μB": 0.8, "atoms_near": "Cu -0.77 -2.44 -1.09; Cu 0.12 2.02 -1.92; Zr -2.19 1.94 -0.35; Zr -2.04 -1.50 1.56; Zr 2.47 -1.27 1.11; Cu -2.86 -0.83 -0.90; Cu 0.41 -1.10 -2.99; Cu -1.48 0.41 -2.85; Cu 1.65 -2.55 -1.15; Zr 1.85 2.70 0.16; Cu -2.07 1.16 2.38; Zr 2.57 0.30 -2.17"}}}, {"hop": 2, "cell": 1, "between_sites_of": "Zr", "no_barrier": "From both sites the guest relaxed to within 1 Å of one place, so it makes no hop between them.", "no_binding": "The guest's places with and without the vacancy are 1.9 Å apart, so the difference between two sites would count as binding.", "doubts": ["At the start, the guest lies over 1 Å from its place in the hop of the host's own atom."], "substitution_energy_eV": {"r²SCAN": 0.89, "PBEsol": 0.76, "RPBE": 0.71}, "barrier_of_the_host's_own_atom_eV": {"r²SCAN": 0.26, "PBEsol": 0.25, "RPBE": 0.29}, "vacancy's_formation_energy_with_no_guest_eV": {"r²SCAN": 2.32, "PBEsol": 2.31, "RPBE": 2.01}, "in_r²SCAN": {"with_no_vacancy": {"distance_from_the_site_Å": 0.1, "neighbours": {"Cu": {"count": 7, "shortest_Å": 2.86, "mean_Å": 3.02}, "Zr": {"count": 8, "shortest_Å": 3.07, "mean_Å": 3.35}}, "charge_e": 0.82, "volume_Å³": 22.1, "moment_μB": 0.0}, "at_the_start": {"neighbours": {"Cu": {"count": 8, "shortest_Å": 2.87, "mean_Å": 3.25}, "Zr": {"count": 9, "shortest_Å": 3.07, "mean_Å": 3.76}}, "charge_e": 1.16, "volume_Å³": 24.0, "moment_μB": 0.0}}}, {"hop": 3, "cell": 2, "between_sites_of": "Cu", "no_binding": "Beside the vacancy the guest led to an arrangement that is lower for the host's own atom too, and that gain would count as binding.", "doubts": ["Some of these results are doubtful; see the notes after them."], "barrier_eV": {"r²SCAN": 0.21, "PBEsol": 0.12, "RPBE": 0.11}, "end_over_start_eV": {"r²SCAN": -1.13, "PBEsol": -1.34, "RPBE": -1.39}, "substitution_energy_eV": {"r²SCAN": 2.0, "PBEsol": 1.83, "RPBE": 1.98}, "barrier_of_the_host's_own_atom_eV": {"PBEsol": 1.83}, "vacancy's_formation_energy_with_no_guest_eV": {"PBEsol": 1.41, "RPBE": 1.33}, "log10_of_the_hop's_rate_per_s": {"100 °C": {"r²SCAN": 10.1, "PBEsol": 11.3, "RPBE": 11.3, "spread": 1.2}, "400 °C": {"r²SCAN": 11.6, "PBEsol": 12.3, "RPBE": 12.3, "spread": 0.7}}, "in_r²SCAN": {"with_no_vacancy": {"distance_from_the_site_Å": 0.3, "neighbours": {"Cu": {"count": 2, "shortest_Å": 2.9, "mean_Å": 3.01}, "Zr": {"count": 9, "shortest_Å": 2.8, "mean_Å": 3.04}}, "charge_e": null, "moment_μB": 0.0, "cell's_moment_μB": 1.1}, "at_the_start": {"neighbours": {"Cu": {"count": 2, "shortest_Å": 2.91, "mean_Å": 3.35}, "Zr": {"count": 9, "shortest_Å": 2.85, "mean_Å": 2.99}}, "charge_e": null, "moment_μB": 0.0, "cell's_moment_μB": 0.8, "atoms_near": "Zr 2.19 1.58 -0.92; Zr -0.50 -2.43 1.43; Zr 2.55 -1.24 0.62; Cu -2.37 1.42 -0.92; Zr -0.33 2.85 0.53; Zr 1.27 0.69 2.58; Zr -2.05 -1.52 -1.54; Zr -2.61 0.26 1.59; Zr -0.51 1.00 -2.96; Zr 1.08 -1.51 -2.61"}, "at_the_top": {"neighbours": {"Cu": {"count": 2, "shortest_Å": 3.0, "mean_Å": 3.42}, "Zr": {"count": 9, "shortest_Å": 2.8, "mean_Å": 3.01}}, "charge_e": -0.59, "volume_Å³": 27.0, "moment_μB": 0.0, "cell's_moment_μB": 1.3, "atoms_near": "Zr 2.39 -1.31 0.64; Zr -0.70 -2.43 1.33; Zr -0.29 2.83 0.28; Zr 1.12 0.61 2.62; Zr 2.22 0.95 -1.66; Cu -2.51 1.37 -0.92; Zr -2.31 -1.58 -1.48; Zr -0.74 0.96 -2.94; Zr -2.77 0.18 1.55; Zr 0.71 -1.75 -2.58"}, "moving_most_across_the_top": "Zr, 2.9 Å from the guest", "at_the_end": {"neighbours": {"Cu": {"count": 6, "shortest_Å": 3.01, "mean_Å": 3.29}, "Zr": {"count": 10, "shortest_Å": 2.92, "mean_Å": 3.33}}, "charge_e": 0.55, "volume_Å³": 23.7, "moment_μB": 0.0, "cell's_moment_μB": 1.3}, "jump_Å": 3.3, "neighbours_left_behind": 6, "other_atoms_that_moved_over_1_Å": ["Zr 2.3", "Zr 1.1", "Zr 1.1"], "band": [[0.0, 0.0], [0.1, 0.07], [0.2, 0.15], [0.6, 0.09], [0.9, 0.0], [1.6, -0.56], [2.0, -0.54], [2.3, -0.54], [3.0, -0.84], [3.2, -1.23], [3.3, -1.32]], "moved_with_spin": false, "rise_in_the_cell's_pressure_from_start_to_top_GPa": 0.0, "estimated_change_at_a_relaxed_volume_eV": {"barrier": 0.0}}, "notes_on_the_results": {"doubts": ["At the start, a host atom lies over 1 Å from its place in the hop of the host's own atom.", "At the end, a host atom lies over 1 Å from its place in the hop of the host's own atom."]}}, {"hop": 4, "cell": 3, "between_sites_of": "Cu", "no_barrier": "From both sites the guest relaxed to within 1 Å of one place, so it makes no hop between them.", "no_binding": "The guest's places with and without the vacancy are 1.8 Å apart, so the difference between two sites might count as binding.", "doubts": ["At the start, the guest lies over 1 Å from its place in the hop of the host's own atom."], "substitution_energy_eV": {"r²SCAN": 2.65, "PBEsol": 2.47, "RPBE": 2.52}, "barrier_of_the_host's_own_atom_eV": {"r²SCAN": 0.12, "PBEsol": 0.07, "RPBE": 0.08}, "in_r²SCAN": {"with_no_vacancy": {"distance_from_the_site_Å": 0.3, "neighbours": {"Cu": {"count": 5, "shortest_Å": 2.75, "mean_Å": 3.0}, "Zr": {"count": 7, "shortest_Å": 2.81, "mean_Å": 3.07}}, "charge_e": null, "moment_μB": 0.0, "cell's_moment_μB": 1.8}, "at_the_start": {"neighbours": {"Cu": {"count": 7, "shortest_Å": 2.98, "mean_Å": 3.31}, "Zr": {"count": 9, "shortest_Å": 2.92, "mean_Å": 3.33}}, "charge_e": 0.43, "volume_Å³": 23.7, "moment_μB": 0.0, "cell's_moment_μB": 0.2}}}], "run_times": ["r²SCAN relaxations and elastic bands in our DFT code, for a hop into a vacancy, 6 runs (99 atoms): 17 to 53 s each on one H100.", "searches for lower electronic states, and single points in r²SCAN, PBEsol and RPBE, in our DFT code, 6 runs (99 to 100 atoms): 63 to 304 s each on one H200.", "a search for paths on the learned potential PET-MAD-S 1.6, 4 runs (99 atoms): 35 to 325 s each on 4 vCPUs (AMD EPYC).", "searches for lower electronic states, and single points in r²SCAN, PBEsol and RPBE, in our DFT code, 9 runs (99 to 100 atoms): 42 to 234 s each on one H100.", "r²SCAN relaxations in our DFT code, of a guest on the host's site, 4 runs (100 atoms): 218 to 583 s each on 8 vCPUs (AMD EPYC 9755).", "r²SCAN relaxations and elastic bands in our DFT code, for a hop into a vacancy, 2 runs (99 atoms): 30 to 34 s each on one H200.", "r²SCAN relaxation of an element's crystal in our DFT code, 3 runs (1 to 4 atoms): 9 to 338 s each on 8 vCPUs (AMD EPYC).", "PBEsol relaxation of an element's crystal in our DFT code, 3 runs (1 to 4 atoms): 7 to 19 s each on 8 vCPUs (AMD EPYC).", "RPBE relaxation of an element's crystal in our DFT code, 3 runs (1 to 4 atoms): 8 to 20 s each on 8 vCPUs (AMD EPYC)."]}